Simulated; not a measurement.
{"material": "amorphous Ti₀.₉Zn₀.₁O₁.₃₈N₀.₃₅ on GaN", "family": "amorphous insulators on GaN and silicon carbide", "design": {"channel": "GaN", "host": "Ti", "guest": "Zn", "share": 0.1, "nitrogen": 0.2}, "what": "band alignment of amorphous Ti₀.₉Zn₀.₁O₁.₃₈N₀.₃₅ on GaN(0001)", "method": "The line-up is the mean of 10 stacks in r²SCAN, and the insulator's edges are the median of 6 vibrating cells in dielectric-dependent PBE0. All were quenched with the learned potential PET-MAD. The channel's edges are HSE06's, with spin–orbit coupling. The code is our DFT code, but for the channel's lattice and spin–orbit shift and the permittivity, which are VASP's. The interfaces are abrupt, with no interlayer. A stack has a gap if r²SCAN gives it over 0.3 eV at its one k-point. The others are averaged in, and the barriers are unsound if they are the majority. The optical permittivity is from r²SCAN in VASP.", "check_against_measurements": {"summary": "Barriers for holes were compared with 18 photoemission values from three groups, mostly of simple oxides on GaN. A change of insulator within one group's values was 0.63 eV off, against 1.03 eV for predicting no change, but among the metal oxides alone it was hardly better than predicting no change. Barriers for electrons failed the same check (1.6 eV off, no better than no change), and oxynitrides, the interface's own dipole and the other properties are unchecked.", "properties": {"barrier for holes": {"bar": "missed, with an error in a change of 0.63 eV, where 0.5 was allowed and predicting no change gives 1.03", "least_change_taken_as_resolved": "0.65 eV"}}, "failed": {"barrier for electrons": "an error in a change of 1.63 eV, against a bar of 0.50 and 1.60 for predicting no change"}}, "known_limit": "Against 12 measured cases on GaN and SiC, ten of this method's conduction edges were within about 0.8 eV, as often high as low. MgO's was about 3 eV too low, and that of an oxide of Al and Ti 1.5 eV too high. So a change in the barrier for electrons between insulators was no better than predicting none.", "caveats": ["By our own rule, a cell is partly crystallised if its cations' strongest Bragg peak is over half a perfect crystal's. Glassy ones have 0.15 to 0.4 of it, and some lie between.", "The hybrid's gaps of these glasses can miss those of real films by about 2 eV either way. Silica's is 9.9 eV against a measured 8.9 (Afanas'ev and Stesmans, 2000), and MgO's barriers on GaN are 2.3 eV for holes and 0.1 for electrons, against a measured 1.2 and 2.8 (Supardan and colleagues, 2019)."], "against_photoemission": "This very pair wasn't compared. In the check's TiO₂ on GaN, the insulator's conduction edge over the channel's valence edge is 0.53 eV above one group's measured value, and the barrier for holes is 0.34 eV above one group's measured value. Nitrogen moves the valence edge, and this design may miss by another amount.", "percent_of_stacks_with_a_gap": 100.0, "channel_gap_ev": 3.154, "values": {"electron_barrier_ev": 0.316, "hole_barrier_ev": -0.054, "insulator_gap_ev": 3.416}, "standard_errors_of_sampling": {"electron_barrier_ev": 0.091, "hole_barrier_ev": 0.083, "insulator_gap_ev": 0.092}, "partly_crystallised_but_counted_with_the_rest": {"stacks": "0 of 10", "cells_of_the_glass": "0 of 6"}, "definitions": "The barrier for holes is the channel's valence edge less the insulator's, and that for electrons is the insulator's conduction edge less the channel's. By our own rule, the glass's valence edge passes over one filled level for every 20 anions, which in oxides usually puts it 0.2 to 0.7 eV under the highest, and with nitrogen can put it further. Its conduction edge passes over up to as many empty levels that are spread over fewer than ten atoms.", "run_times": ["r²SCAN and HSE06 on the channel's crystal in our DFT code (4 atoms): 11 s on 16 vCPUs (Intel Xeon).", "melt, quench and vibrations of the glass with PET-MAD, 6 runs (109 atoms): 2,944 to 3,206 s each on 4 vCPUs (AMD EPYC).", "r²SCAN relaxation of the glass in our DFT code, 6 runs (109 atoms): 180 to 364 s each on 16 vCPUs (AMD EPYC).", "levels of the glass in our DFT code, once with HSE06 and twice with dielectric-dependent PBE0, 6 runs (109 atoms): 330 to 1,039 s each on 16 vCPUs (AMD EPYC, Intel Xeon).", "melt and quench of the insulator on the channel with PET-MAD, 10 runs (291 atoms): 1,472 to 1,752 s each on 16 vCPUs (AMD EPYC).", "r²SCAN relaxation of the stack in our DFT code, 10 runs (381 atoms): 394 to 645 s each on 16 vCPUs (AMD EPYC, Intel Xeon)."]}